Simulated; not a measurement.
{"formula": "B6O", "space_group": "R-3m", "property": "the elastic constants, and the bulk, shear and Young's moduli", "method": {"name": "small strains, starting from the crystal as relaxed in PBE", "program": "our DFT code", "run_in": "PBE", "as_run": ["Our DFT code strained the relaxed crystal, in PBE."], "in_general": "The cell is strained slightly along each independent direction, its atoms are relaxed, and the elastic constants are read from the stresses, in the ground state's own method and magnetic order. The moduli are Hill's means for a dense polycrystal at 0 K. They say how a perfect crystal gives at first, and nothing of when it yields or breaks. Our DFT code, VASP or ABINIT gives the forces and stresses, and our own scripts fit the constants to them. Outside our DFT code they also relax the atoms, and they correct VASP's stress for its cutoff."}, "notes": ["Our DFT code strained the relaxed crystal, in PBE."], "values": {"bulk_modulus_in_GPa": 227, "shear_modulus_in_GPa": 207, "Young's_modulus_in_GPa": 477}, "structure": {"cell": {"a": 5.391, "c": 12.316}, "sites": [["B", "18h", 0.1103, 0.8897, 0.3874], ["B", "18h", 0.1583, 0.8417, 0.1405], ["O", "6c", 0, 0, 0.122]], "relaxed_in": "PBE", "starting_structure": "a measured one from the Crystallography Open Database"}, "notes_on_the_results": {"notes": ["Elastic constants in GPa (atoms relaxed under strains of about 1%, x along a and y in the plane of a and b): C₁₁ = 584, C₁₂ = 124, C₁₃ = 49.9, C₃₃ = 458, C₄₄ = 178, C₁₄ = 22.7.", "A polycrystal, by Hill's mean: bulk modulus 227 GPa, shear modulus 207 GPa, Young's modulus 477 GPa, Poisson's ratio 0.15."]}, "run_times": {"this_calculation": ["Our DFT code, PBE relaxation in a fixed cell for the elastic constants, 4 runs (14 atoms, 243 k-points, 4 steps): 4 to 6 s each on 16 vCPUs, summing to 19 s."]}}